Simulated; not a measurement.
{"formula": "Pt2AuAl2", "space_group": "P4/mbm", "property": "Mössbauer parameters", "of": {"nucleus": "197Au"}, "method": {"name": "r²SCAN", "program": "dft", "known_error": "Those of linear gold(I) were 11 to 38% too small, and those of square-planar gold(III) up to 1.9 mm/s off, most of all where the measured one is near zero."}, "notes": ["Spin–orbit coupling is left out, which can move the gradients at and beside Pt and Au. In our tests it moved some heavy elements' by next to nothing, and Bi's in Bi₂Se₃ by over half."], "values": {"sites": {"Au": {"isomer_shift_mm_per_s": null, "quadrupole_splitting_mm_per_s": 1.07, "Vzz_1e21_V_per_m2": 10.1, "asymmetry": 0, "Vzz_axis": "along c (towards a neighbouring Au)"}}}, "structure": {"cell": {"a": 7.391, "c": 2.818}, "sites": [["Pt", "4g", 0.142, 0.642, 0], ["Au", "2a", 0, 0, 0], ["Al", "4h", 0.3451, 0.8451, 0.5]], "relaxed_in": "r²SCAN", "starting_structure": "a calculated one from the Alexandria database"}, "ground_state": {"method": "r²SCAN", "program": "dft", "energy_above_hull_meV_per_atom": 48, "magnetic_order": "none"}, "notes_on_the_results": {"notes": ["The parameters are for atoms at rest. Velocities are for the γ ray of 77.3 keV. The splitting has the sign of eQVzz, for the ground level's tabulated quadrupole moment Q of +547 mb (Stone, IAEA, INDC(NDS)-0833, 2021).", "At Au the isomer shift comes out as +0.31 mm/s.", "By Löwdin's projections in the DFT code, Au's d orbitals hold 9.68 electrons, and dxy + dx²−y² − (dxz + dyz)/2 − dz² is −0.04, with z along the axis of Vzz. These counts move charge from anions to cations, so they compare only between sites with like neighbours, and to about 0.03 electron. A positive imbalance makes Vzz more positive, but uneven p orbitals, which aren't counted, often outweigh it.", "The isomer shift is against a source in Pt, from the density at the nucleus by a straight line that is fitted to the measured shifts of 12 sites. It misses those by nearly a fifth of their range, so the shift isn't given as a value."]}, "run_times": {"this_property": ["r²SCAN single point with electric field gradients (10 atoms, 2,592 k-points): 69 s on 4 vCPUs (Intel Xeon).", "r²SCAN single point with electric field gradients on a coarser k-mesh as a check (10 atoms, 1,152 k-points): 23 s on 4 vCPUs (Intel Xeon).", "r²SCAN single point (10 atoms, 550 k-points): 21 s on 4 vCPUs (AMD EPYC).", "Together these used 7.5 vCPU-minutes."]}}